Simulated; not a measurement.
{"formula": "VRhAs", "space_group": "Pnma", "property": "orbital make-up of the electronic states", "method": {"name": "r²SCAN, with Löwdin's projections of the states", "program": "our DFT code", "known_error": "In our tests on 61 crystals, our DFT code and VASP agreed within 0.05 eV on a centre and 1 point on a share nine times in ten, but another choice of orbitals often changes a share by 10 to 60% of itself, and typically moves a centre by 0.1 eV, or by 0.3 for an early metal's d and 0.7 for a metal's p."}, "notes": ["Our DFT code projects the states on free atoms' orbitals, made orthogonal by Löwdin's method, and our own script averages over energy, so counts and shares are approximate.", "A shell's centre is the mean energy of the middle 80% of its filled states, over all its element's atoms, and its marks are the means around their 10% and 90% points. Its count includes its share of the bonds, so a formally empty shell has one too.", "Energies are from the valence-band top, and states are counted down to −12 eV, or −17 for V 3d, As 4s and As 4p. A shell may have gaps between its marks, so its centre is a mean and needn't be a level. Weight in a distant band can pull a mark far out, and the centre too.", "The shares of the highest filled and the lowest empty state are means over any states that are degenerate with them. Those within 0.3 eV can differ, since a flatter band nearby can outweigh that state.", "The rest of the states lies in shells that aren't named, such as most elements' outer s, or in no orbital, as between the atoms. Most metals' empty p shells aren't projected on, so their neighbours' counts and shares take in part of that weight.", "The remaining notes are on the crystal's structure and ground state.", "r²SCAN can choose the wrong magnetic order, or give one to a crystal that really has none."], "caution": "The crystal's structure or ground state is in some doubt; see the notes after the results.", "values": {"filled_shells": {"V 3d": {"electrons_per_atom": 3.9, "centre_eV": -1.72, "lower_mark_eV": -4.9, "upper_mark_eV": -0.5}, "Rh 4d": {"electrons_per_atom": 8.3, "centre_eV": -3.32, "lower_mark_eV": -5.8, "upper_mark_eV": -1.3}, "As 4s": {"electrons_per_atom": 1.5, "centre_eV": -12.73, "lower_mark_eV": -13.3, "upper_mark_eV": -8.7}, "As 4p": {"electrons_per_atom": 3.7, "centre_eV": -5.07, "lower_mark_eV": -6.8, "upper_mark_eV": -1.7}}, "shares_within_0.3_eV_of_the_valence_band_top_percent": {"V 3d": 66, "Rh 4d": 19, "As 4p": 9, "As 4s": 1, "the rest": 5}, "shares_within_0.3_eV_of_the_conduction_band_bottom_percent": {"V 3d": 56, "Rh 4d": 28, "As 4p": 13, "As 4s": 1, "the rest": 2}, "shares_of_the_highest_filled_state_percent": {"V 3d": 70, "As 4p": 15, "Rh 4d": 8, "the rest": 6}, "shares_of_the_lowest_empty_state_percent": {"V 3d": 63, "Rh 4d": 26, "As 4p": 9, "As 4s": 1, "the rest": 1}}, "structure": {"cell": {"a": 6.254, "b": 3.879, "c": 7.267}, "sites": [["V", "4c", 0.0299, 0.25, 0.1787], ["Rh", "4c", 0.1461, 0.25, 0.5633], ["As", "4c", 0.2538, 0.25, 0.8781]], "relaxed_in": "r²SCAN", "starting_structure": "a calculated one from the Materials Project"}, "ground_state": {"method": "r²SCAN", "program": "our DFT code", "energy_above_hull_meV_per_atom": 0, "magnetic_order": "antiferromagnetic"}, "notes_on_the_results": {"notes": ["The remaining notes are on the crystal's structure and ground state.", "Calculated moments can open a gap as narrow as this crystal's in one that is really a metal, as r²SCAN's do in TaSe₂, though a real gap may also be wider."]}, "run_times": {"this_property": ["Our DFT code, r²SCAN single point with density of states (12 atoms, 160 k-points, 1,008-point k-mesh for the density of states, spin-polarised): 2.5 min on 16 vCPUs (Intel Xeon)."]}}